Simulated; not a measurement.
{"formula": "Y5Co2Rh", "space_group": "I4/mcm", "property": "orbital make-up of the electronic states", "method": {"name": "r²SCAN, with Löwdin's projections of the states", "program": "our DFT code", "known_error": "In our tests on 61 crystals, our DFT code and VASP agreed within 0.05 eV on a centre and 1 point on a share nine times in ten, but another choice of orbitals often changes a share by 10 to 60% of itself, and typically moves a centre by 0.1 eV, or by 0.3 for an early metal's d and 0.7 for a metal's p."}, "notes": ["Our DFT code projects the states on free atoms' orbitals, made orthogonal by Löwdin's method, and our own script averages over energy, so counts and shares are approximate.", "A shell's centre is the mean energy of the middle 80% of its filled states, over all its element's atoms, and its marks are the means around their 10% and 90% points. Its count includes its share of the bonds, so a formally empty shell has one too.", "Energies are from the Fermi level, and states are counted down to −12 eV, or −17 for Y 4d. A shell may have gaps between its marks, so its centre is a mean and needn't be a level. Weight in a distant band can pull a mark far out, and the centre too.", "Densities of states are of both spins, and are converged to about 5%, except beside narrow peaks and in dips. Those at the Fermi level are averaged over about 0.1 eV, so beside a steep edge they take in its tail.", "The rest of the states lies in shells that aren't named, such as most elements' outer s, or in no orbital, as between the atoms. Most metals' empty p shells aren't projected on, so their neighbours' counts and shares take in part of that weight.", "The d shell of Y is wide enough to take in part of the neighbours' states, so its weight in the filled states and at the Fermi level can be too high.", "The remaining notes are on the crystal's structure and ground state.", "r²SCAN puts the magnetic metals Cr, Fe and Co too low in energy beside many of their compounds, so one that has been made can seem unstable, most of all where that element is among its competing phases.", "r²SCAN can give a metal moments that are too large, or that the real one lacks, and can choose the wrong order."], "caution": "The crystal's structure or ground state is in some doubt; see the notes after the results.", "values": {"filled_shells": {"Y 4d": {"electrons_per_atom": 2.1, "centre_eV": -1.75, "lower_mark_eV": -3.2, "upper_mark_eV": -0.3}, "Co 3d": {"electrons_per_atom": 7.9, "centre_eV": -1.86, "lower_mark_eV": -3.1, "upper_mark_eV": -0.7}, "Rh 4d": {"electrons_per_atom": 8.5, "centre_eV": -2.39, "lower_mark_eV": -2.8, "upper_mark_eV": -1.6}}, "states_at_the_fermi_level_per_eV_per_atom": 0.81, "mean_states_per_eV_per_atom_in_ranges_from_the_fermi_level": {"−1.5 to 0 eV": 0.95, "−0.3 to 0 eV": 0.73, "0 to 0.3 eV": 0.78, "0 to 1.5 eV": 1.14}, "shares_at_the_fermi_level_percent": {"Y 4d": 60, "Co 3d": 20, "Rh 4d": 3, "the rest": 18}, "states_at_the_fermi_level_per_eV_per_atom_of_its_element": {"Y 4d": 0.77, "Co 3d": 0.65, "Rh 4d": 0.18}}, "structure": {"cell": {"a": 7.096, "c": 14.629}, "sites": [["Y", "4c", 0, 0, 0], ["Y", "16l", 0.1771, 0.6771, 0.1438], ["Co", "8h", 0.3916, 0.8916, 0], ["Rh", "4a", 0, 0, 0.25]], "relaxed_in": "r²SCAN", "starting_structure": "a calculated one from the Alexandria database"}, "ground_state": {"method": "r²SCAN", "program": "our DFT code", "energy_above_hull_meV_per_atom": 51, "magnetic_order": "antiferromagnetic"}, "notes_on_the_results": {"notes": ["Within 1.5 eV of the Fermi level the density of states, per eV and atom and averaged over about 0.1 eV, is highest (1.62) at +1.00 eV. Within 1.5 eV of the Fermi level it is lowest (0.70) at −1.25 eV.", "The remaining notes are on the crystal's structure and ground state.", "In its magnetic order, a distortion strains the crystal by up to 0.7%, which is averaged out in the structure that is given."]}, "run_times": {"this_property": ["Our DFT code, r²SCAN single point with density of states (32 atoms, 100 k-points, 448-point k-mesh for the density of states, spin-polarised): 19 min on 16 vCPUs (AMD EPYC)."]}}